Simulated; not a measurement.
{"material": "amorphous Fe₅₆Co₂₀B₁₆Ta₈", "nominal_atomic_percent": {"B": 16.0, "Co": 20.0, "Fe": 56.0, "Ta": 8.0}, "how_its_cells_were_made": "The learned potential PET-OMat-S 1.0 cooled 4 melts of about 100 atoms (starting temperature 3100 to 3900 K) at 85 to 110 K/ps, with its pressure corrected to DFT's, to 45% of their starting temperature, and then to 300 K in a few ps. VASP, in r²SCAN at one k-point, with collinear spin from a ferromagnetic start, then relaxed each glass's atoms and volume at 0 K. So fast a quench leaves more disorder than a real glass has, and the composition may really crystallise or unmix.", "cell": "Number 2 of 4. One cell's values scatter about the glass's.", "atoms_in_the_cell": {"B": 16, "Co": 20, "Fe": 56, "Ta": 8}, "structure": {"method": "A learned potential's quench, relaxed in r²SCAN by VASP.", "cubic_cell_side_angstrom": 10.37, "positions_angstrom": {"B": [[3.58, 4.63, 9.07], [4.62, 3.82, 2.8], [1.67, 4.85, 4.31], [3.35, 6.26, 6.29], [5.51, 1.84, 9.3], [6.73, 5.64, 5.99], [2.72, 2.45, 0.47], [2.2, 0.98, 4.15], [4.89, 2.04, 2.83], [8.63, 2.62, 3.6], [6.3, 0.49, 8.38], [0.94, 7.35, 8.73], [10.28, 9.87, 3.45], [1.28, 9.34, 0.78], [1.53, 4.76, 7.34], [2.98, 1.8, 7.09]], "Co": [[1.64, 0.63, 6.05], [8.48, 5.51, 0.09], [5.05, 1.8, 7.33], [0.26, 4.53, 5.85], [9.83, 2.25, 5.36], [3.4, 4.34, 0.85], [9.5, 3.14, 9.42], [3.44, 2.31, 9.03], [0.7, 8.06, 2.61], [2.81, 8.05, 1.61], [6.81, 1.73, 1.94], [4.36, 0.12, 2.3], [8.96, 3.43, 7.11], [9.36, 6.23, 2.19], [9.13, 2.34, 1.59], [1.82, 10.25, 2.53], [4.31, 10.19, 8.69], [6.97, 9.58, 2.06], [10.33, 9.48, 9.53], [5.9, 4.69, 1.22]], "Fe": [[1.99, 6.09, 0.04], [0.09, 7.39, 0.43], [7.16, 9.1, 4.97], [5.28, 8.22, 3.29], [0.26, 1.55, 3.25], [0.42, 9.16, 7.33], [9.76, 9.99, 1.5], [6.92, 7.47, 7.02], [7.54, 4.93, 8.24], [7.38, 3.2, 0.09], [5.11, 5.63, 7.4], [3.74, 4.63, 4.73], [6.88, 6.76, 2.02], [5.84, 0.38, 0.23], [1.67, 3.86, 9.41], [5.46, 3.9, 9.09], [3.45, 3.89, 7.08], [6.08, 3.66, 6.31], [7.36, 2.25, 8.13], [1.84, 2.92, 5.18], [1.09, 2.74, 7.48], [1.02, 8.87, 4.84], [1.58, 5.66, 2.35], [7.7, 6.69, 4.45], [5.88, 5.31, 3.9], [2.53, 8.47, 9.57], [4.3, 6.26, 10.07], [6.64, 8.98, 9.01], [4.72, 7.82, 8.26], [3.53, 9.65, 4.4], [0.9, 6.81, 6.63], [5.48, 9.81, 6.54], [1.96, 0.4, 8.4], [8.07, 9.86, 7.35], [10.34, 5.34, 8.67], [9.2, 8.06, 5.85], [8.86, 5.87, 6.51], [8.38, 0.6, 3.46], [6.56, 6.58, 9.64], [8.16, 4.21, 4.94], [9.79, 1.1, 7.77], [5.13, 7.25, 5.48], [5.94, 0.42, 3.93], [7.96, 4.38, 2.43], [6.37, 2.97, 3.87], [0.08, 4.36, 0.94], [10.3, 3.98, 3.42], [2.64, 6.19, 8.16], [8.78, 8.4, 3.2], [7.45, 1.48, 5.76], [8.17, 8.22, 0.58], [4.22, 6.09, 2.25], [4.78, 2.42, 0.83], [9.56, 10.33, 5.42], [10.34, 6.41, 4.33], [3.1, 0.29, 0.38]], "Ta": [[4.19, 1.85, 5.04], [5.05, 8.43, 0.57], [2.72, 7.05, 4.23], [2.48, 2.82, 2.68], [8.94, 7.53, 8.54], [8.27, 0.59, 10.01], [2.94, 8.67, 6.74], [0.71, 1.48, 0.23]]}}, "density": {"method": "The volume that VASP's r²SCAN gave after the learned potential's quench.", "known_error": "Against 31 measured amorphous metals it was 3% high on average, and its root-mean-square error in a change was 9%.", "g_per_cm3": 8.83}}